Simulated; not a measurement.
{"formula": "Hf3Ni4Bi4", "space_group": "I-42m", "property": "electric field gradients and quadrupole couplings", "method": {"name": "r²SCAN", "program": "our DFT code", "known_error": "In our tests on 74 crystals, 83 quadrupole couplings of various elements lay typically 10% from the measured ones, and within 25% four times in five, though small ones can be far off."}, "notes": ["The gradients are for atoms at rest. Vzz is the tensor's principal value of largest size. A coupling is the size of eQVzz/h, for the isotope's tabulated quadrupole moment Q (Stone, IAEA, INDC(NDS)-0833, 2021, and for Bi arXiv:2503.19488). A site's number counts its element's sites in the structure's order. The gradients are calculated with harder PAW data than usual, which can change the gradients at elements other than Bi by about a tenth.", "Spin–orbit coupling is left out, which can move the gradients at and beside Hf and Bi. In our tests it moved some heavy elements' by next to nothing, and Bi's in Bi₂Se₃ by over half.", "The gradient at Ni is less sure than the known error says. In our repeats of gradients over 0.3 × 10²¹ V/m² that passed our other checks, our DFT code's and VASP's sizes differed by over a quarter at 17 of 48 sites of Ni and 12 of 44 of Ir, against 4% of all others.", "The remaining notes are on the crystal's structure and ground state.", "Without spin–orbit coupling, the gap in r²SCAN of a compound of Pb, Bi or Po can be far wider than the real one, as it is in PbTe and Bi₂Te₃."], "structure": {"cell": {"a": 6.18, "c": 12.161}, "sites": [["Hf", "2a", 0, 0, 0], ["Hf", "4d", 0, 0.5, 0.25], ["Ni", "8i", 0.2339, 0.2339, 0.1305], ["Bi", "4c", 0, 0.5, 0], ["Bi", "4e", 0, 0, 0.2686]], "relaxed_in": "r²SCAN", "starting_structure": "a calculated one from the Open Quantum Materials Database"}, "values": {"sites": {"Hf1": {"Vzz_1e21_V_per_m2": -4.26, "asymmetry": 0.0, "isotope": "177Hf", "quadrupole_coupling_size_MHz": 347, "highest_NQR_line_MHz": 74.3}, "Hf2": {"Vzz_1e21_V_per_m2": -1.05, "asymmetry": 0.0, "isotope": "177Hf", "quadrupole_coupling_size_MHz": 85.5, "highest_NQR_line_MHz": 18.3}, "Ni": {"Vzz_1e21_V_per_m2": -3.13, "asymmetry": 0.14, "isotope": "61Ni", "quadrupole_coupling_size_MHz": 12.3, "highest_NQR_line_MHz": 6.15}, "Bi1": {"Vzz_1e21_V_per_m2": 15.5, "asymmetry": 0.31, "Vzz_axis": "at right angles to c", "isotope": "209Bi", "quadrupole_coupling_size_MHz": 158, "highest_NQR_line_MHz": 26.2}, "Bi2": {"Vzz_1e21_V_per_m2": -21.5, "asymmetry": 0.47, "Vzz_axis": "at right angles to c", "isotope": "209Bi", "quadrupole_coupling_size_MHz": 219, "highest_NQR_line_MHz": 35.8}}}, "ground_state": {"method": "r²SCAN", "program": "our DFT code", "energy_above_hull_meV_per_atom": 0, "magnetic_order": "none"}, "notes_on_the_results": {"notes": ["By Löwdin's projections, Bi1's p orbital along the axis of Vzz holds 1.23 electrons, and the two across it 1.26 each on average; Bi2's p orbital along the axis of Vzz holds 1.28 electrons, and the two across it 1.19 each on average. These counts move charge from anions to cations, so they compare only between sites with like neighbours, and to about 0.03 electron. In our tests an imbalance of under 0.2 electron followed the gradient poorly."]}, "run_times": {"this_property": ["Our DFT code, r²SCAN single point with electric field gradients (11 atoms, 200 k-points, 800 eV cutoff): 73 s on 4 vCPUs (AMD EPYC).", "Our DFT code, r²SCAN single point (11 atoms, 200 k-points): 32 s on 4 vCPUs (AMD EPYC).", "Together these used 7.0 vCPU-minutes."]}}